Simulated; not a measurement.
{"formula": "Sr4Te3S", "space_group": "P2/c", "property": "orbital make-up of the electronic states", "method": {"name": "r²SCAN+rVV10, with Löwdin's projections of the states", "program": "our DFT code", "known_error": "In our tests on 61 crystals, our DFT code and VASP agreed within 0.05 eV on a centre and 1 point on a share nine times in ten, but another choice of orbitals often changes a share by 10 to 60% of itself, and typically moves a centre by 0.1 eV, or by 0.3 for an early metal's d and 0.7 for a metal's p."}, "notes": ["Our DFT code projects the states on free atoms' orbitals, made orthogonal by Löwdin's method, and our own script averages over energy, so counts and shares are approximate.", "A shell's centre is the mean energy of the middle 80% of its filled states, over all its element's atoms, and its marks are the means around their 10% and 90% points. Its count includes its share of the bonds, so a formally empty shell has one too.", "Energies are from the valence-band top, and states are counted down to −17 eV. A shell may have gaps between its marks, so its centre is a mean and needn't be a level. Weight in a distant band can pull a mark far out, and the centre too.", "The shares of the highest filled and the lowest empty state are means over any states that are degenerate with them. Those within 0.3 eV can differ, since a flatter band nearby can outweigh that state.", "The rest of the states lies in shells that aren't named, such as most elements' outer s, or in no orbital, as between the atoms. Most metals' empty p shells aren't projected on, so their neighbours' counts and shares take in part of that weight.", "The empty d shell of Sr is projected on for the shares, and not for the counts.", "The d shell of Sr is wide enough to take in part of the neighbours' states, so its weight in the filled states can be too high.", "These states are calculated without spin–orbit coupling, which would split Te 5p.", "The remaining notes are on the crystal's structure and ground state.", "The gap in r²SCAN+rVV10 is typically 20 to 30% too narrow, by our tests.", "With spin–orbit coupling a gap in r²SCAN+rVV10 is usually too narrow, so it needn't be nearer the real one than the gap without."], "structure": {"cell": {"a": 7.985, "b": 9.22, "c": 7.958, "beta": 109.52}, "sites": [["Sr", "4g", 0.2563, 0.1359, 0.0113], ["Sr", "4g", 0.2687, 0.3846, 0.4962], ["Te", "2e", 0, 0.1262, 0.25], ["Te", "2e", 0, 0.6234, 0.25], ["Te", "2f", 0.5, 0.8734, 0.25], ["S", "2f", 0.5, 0.3792, 0.25]], "relaxed_in": "r²SCAN+rVV10", "starting_structure": "a calculated one from the Alexandria database"}, "values": {"filled_shells": {"Te 5s": {"electrons_per_atom": 1.8, "centre_eV": -9.74, "lower_mark_eV": -10.0, "upper_mark_eV": -9.6}, "Te 5p": {"electrons_per_atom": 5.4, "centre_eV": -1.31, "lower_mark_eV": -2.3, "upper_mark_eV": -0.6}, "S 3p": {"electrons_per_atom": 5.4, "centre_eV": -1.85, "lower_mark_eV": -2.5, "upper_mark_eV": -1.3}}, "shares_within_0.3_eV_of_the_valence_band_top_percent": {"Te 5p": 85, "Sr 4d": 8, "S 3p": 6, "the rest": 1}, "shares_within_0.3_eV_of_the_conduction_band_bottom_percent": {"Sr 4d": 94, "Te 5p": 2, "the rest": 3}, "shares_of_the_highest_filled_state_percent": {"Te 5p": 90, "S 3p": 7, "Sr 4d": 3, "the rest": 1}, "shares_of_the_lowest_empty_state_percent": {"Sr 4d": 97, "the rest": 3}}, "ground_state": {"method": "r²SCAN+rVV10", "program": "our DFT code", "energy_above_hull_meV_per_atom": 38, "magnetic_order": "none"}, "run_times": {"this_property": ["Our DFT code, r²SCAN+rVV10 single point with density of states, 2 runs (16 atoms, 48 k-points, 384-point k-mesh for the density of states): 79 to 86 s each on 16 vCPUs (AMD EPYC).", "Of these, the runs added for the analysis of the shells (methods run: r²SCAN+rVV10) used 21 vCPU-minutes.", "Of these, the runs added for the analysis of the band edges (methods run: r²SCAN+rVV10) used 23 vCPU-minutes.", "A calculation may also rest on runs that weren't added for it."]}}